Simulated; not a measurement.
{"formula": "Pt3Si", "space_group": "C2/m", "property": "surface energy and work function", "of": {"face": "(1 1 0)", "termination": "Pt2Si, with Pt at 0.46 Å beneath it as cut"}, "method": {"name": "r²SCAN on a slab", "program": "dft", "known_error": "In our r²SCAN tests, work functions were 0.2 eV too low on average and up to 0.7 (37 faces of 16 crystals), and five elements' mean surface energies within 21% of measurement; compounds' are untested."}, "notes": ["The surface stress is rough: in our test on one face of a metal, it went from 0.8 to 1.9 N/m with the mesh and the thickness.", "The cut breaks 26.9 Pt–Pt (2.83 to 2.90 Å) and 15.4 Pt–Si (2.43 to 2.51 Å) bonds per nm², for the two new faces together.", "The slab is bare and stoichiometric. A learned potential (PET-OMat) chose its cut and starting positions, from which r²SCAN relaxed it, with its middle held. A reconstruction may have been missed, and no other thickness was tried.", "The values leave out spin–orbit coupling."], "values": {"surface_energy_J_per_m2": 1.6, "work_function_eV": 5.42, "tensile_surface_stress_averaged_over_directions_N_per_m": 3.9, "outer_atoms_move_out_from_slab_middle_A": {"Pt": -0.12, "Si": -0.09}}, "structure": {"cell": {"a": 7.685, "b": 7.859, "c": 5.39, "beta": 132.98}, "sites": [["Pt", "4g", 0, 0.1827, 0], ["Pt", "4h", 0, 0.2741, 0.5], ["Pt", "4i", 0.2848, 0, 0.6418], ["Si", "4i", 0.2879, 0, 0.0794]], "relaxed_in": "r²SCAN", "starting_structure": "a calculated one from the Materials Project", "slab": {"atoms": 24, "thickness_A": 13.7, "surface_cell": {"a": 5.39, "b": 5.5, "gamma": 61.5}}}, "ground_state": {"method": "r²SCAN", "program": "dft", "energy_above_hull_meV_per_atom": 72, "magnetic_order": "none"}, "notes_on_the_results": {"notes": ["Another cut of this face gives 1.5 J/m²."]}, "run_times": {"this_property": ["The learned potential PET-OMat, first guess at the structure, which DFT may not use (8 atoms): 9 s on 4 vCPUs (Intel Xeon).", "The learned potential PET-OMat, screening and relaxations of candidate slabs, 3 runs (at most 112 atoms): from 50 s (1 face) to 4.1 min (13 faces) on 16 vCPUs (AMD EPYC), summing to 6.0 min.", "r²SCAN relaxation in a fixed cell, 5 runs (24 atoms, 49 k-points, cell with vacuum): from 21 s (5 steps) to 63 s (6 steps) on 16 vCPUs (AMD EPYC), summing to 3.2 min.", "r²SCAN single point, 8 runs: from 13 s (8 atoms, 1,700 k-points) to 50 s (24 atoms, 100 k-points, cell with vacuum) on 16 vCPUs (AMD EPYC), summing to 3.9 min.", "Together these used 3.5 vCPU-hours.", "These runs were for 5 cuts of its faces together."]}}